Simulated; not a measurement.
{"material": "amorphous Fe₆₂B₃₁C₇", "nominal_atomic_percent": {"B": 31.0, "C": 7.0, "Fe": 62.0}, "how_its_cells_were_made": "The learned potential PET-OMat-S 1.0 cooled 4 melts of about 100 atoms (starting temperature 2300 to 2400 K) at 62 to 67 K/ps, with its pressure corrected to DFT's, to 45% of their starting temperature, and then to 300 K in a few ps. VASP, in r²SCAN at one k-point, with collinear spin from a ferromagnetic start, then relaxed each glass's atoms and volume at 0 K. So fast a quench leaves more disorder than a real glass has, and the composition may really crystallise or unmix.", "cell": "Number 2 of 4. One cell's values scatter about the glass's.", "atoms_in_the_cell": {"B": 32, "C": 7, "Fe": 64}, "structure": {"method": "A learned potential's quench, relaxed in r²SCAN by VASP.", "cubic_cell_side_angstrom": 9.866, "positions_angstrom": {"B": [[3.39, 8.72, 5.93], [3.15, 9.42, 4.21], [8.06, 1.66, 8.32], [2.78, 9.19, 8.77], [0.44, 1.6, 1.82], [0.17, 4.45, 7.0], [3.5, 8.05, 7.62], [2.97, 8.21, 2.86], [1.35, 7.76, 2.36], [9.59, 7.45, 5.3], [8.94, 3.96, 3.15], [1.9, 4.6, 1.89], [8.99, 8.21, 6.72], [0.98, 5.18, 0.34], [4.54, 4.15, 0.36], [9.57, 7.73, 8.37], [1.62, 0.61, 1.05], [3.17, 1.3, 3.89], [1.42, 2.13, 0.3], [6.37, 2.05, 8.7], [3.26, 2.09, 6.76], [0.5, 9.03, 1.26], [6.93, 3.54, 5.65], [4.47, 6.35, 2.76], [6.01, 3.91, 1.51], [9.11, 8.87, 9.82], [1.63, 2.02, 4.22], [7.01, 5.79, 7.73], [2.64, 7.5, 9.07], [5.4, 3.38, 4.92], [5.24, 0.64, 9.15], [6.21, 6.49, 9.09]], "C": [[6.6, 0.7, 5.84], [6.06, 7.2, 5.03], [2.74, 4.9, 5.1], [8.37, 0.24, 3.81], [0.5, 0.78, 6.69], [5.24, 0.06, 0.79], [8.32, 6.73, 2.39]], "Fe": [[4.25, 2.84, 8.48], [8.93, 6.21, 6.9], [0.92, 2.67, 6.1], [4.93, 8.11, 1.76], [7.01, 1.81, 4.39], [3.31, 1.03, 0.01], [8.82, 5.91, 4.11], [4.81, 0.51, 5.07], [0.3, 5.95, 2.17], [9.19, 8.2, 3.25], [2.95, 6.3, 0.99], [6.7, 4.28, 3.56], [6.47, 0.03, 2.61], [9.15, 9.8, 7.91], [5.46, 2.1, 0.79], [3.38, 3.07, 4.97], [7.5, 7.84, 8.23], [8.45, 1.61, 6.26], [4.95, 8.27, 9.24], [9.66, 9.58, 5.24], [3.16, 6.54, 6.19], [3.96, 4.35, 2.28], [4.01, 5.75, 8.65], [9.52, 1.22, 9.82], [1.01, 5.72, 5.63], [1.44, 0.09, 3.06], [5.01, 2.39, 3.11], [4.71, 5.43, 4.64], [6.54, 0.1, 7.59], [5.68, 2.2, 6.65], [1.35, 5.93, 8.27], [2.19, 0.63, 5.66], [3.99, 0.27, 7.47], [1.72, 1.44, 8.12], [2.39, 2.43, 2.25], [2.53, 8.74, 0.9], [6.2, 4.36, 9.12], [7.61, 2.41, 2.16], [7.17, 8.89, 5.08], [2.52, 6.06, 3.48], [2.52, 4.13, 7.13], [7.0, 5.7, 5.65], [9.53, 1.94, 3.67], [5.25, 4.6, 6.85], [7.25, 0.21, 0.05], [5.5, 5.92, 1.03], [6.6, 6.93, 3.23], [3.97, 0.3, 2.34], [1.64, 7.99, 4.63], [8.79, 0.22, 1.94], [0.12, 3.55, 1.38], [8.76, 5.61, 9.3], [7.91, 3.03, 9.84], [7.83, 5.04, 1.62], [7.91, 3.81, 7.48], [4.49, 7.92, 4.27], [0.37, 3.49, 8.77], [0.7, 7.3, 0.21], [8.87, 3.87, 5.26], [1.19, 4.04, 3.81], [2.55, 3.83, 0.01], [1.42, 8.52, 7.12], [5.43, 7.36, 6.86], [7.48, 7.57, 0.83]]}}, "density": {"method": "The volume that VASP's r²SCAN gave after the learned potential's quench.", "known_error": "Against 31 measured amorphous metals it was 3% high on average, and its root-mean-square error in a change was 9%.", "g_per_cm3": 6.92}}